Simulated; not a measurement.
{"formula": "HfCo2Zn", "space_group": "P4/mmm", "property": "relaxed structure and formation energy", "method": {"name": "r²SCAN", "program": "dft", "known_error": "On magnetic metals in our tests, it missed measured formation enthalpies by 0.08 eV per atom and volumes by 2% on average. Its competing phases and elements may have used any of our builds. Put on one zero, their energies agreed within 0.13 meV per atom in nine of ten, but about one magnetic run in fifty ended in another state."}, "notes": ["A learned potential took the relaxation's first steps, and DFT finished it. No distortion of lower symmetry was looked for, except any that an order of spins or orbitals brings, so the crystal may be unstable against one.", "The values with spin–orbit coupling rest on a further run, with no atom moved and the spins started along c. All the others leave it out.", "The hull is built from a list of measured and predicted phases of these elements, in the same method. Most of those were relaxed by a learned potential and then loosely by DFT, which in a few left the potential's cell as it was.", "In our tests the cohesive energies of 22 transition metals missed by 0.4 eV per atom on average, and a compound carries its elements' errors in proportion.", "The states at the Fermi level are averaged over about 0.1 eV.", "The formation energy is relative to hcp Hf, ferromagnetic fcc Co (lower in r²SCAN than its usual form) and hcp Zn.", "r²SCAN puts the magnetic metals Cr, Fe and Co too low in energy beside many of their compounds, so one that has been made can seem unstable, most of all where that element is among its competing phases. In our tests, the formation energies of CoSb, Co₂P, Zr₂Co, HfCo₂, FeGe, FeSi and Cr₃Si lay about 0.1 to 0.2 eV per atom above measured ones, but those of Pt's alloys with Cr or Fe (CrPt₃, FePt, FePt₃ and Fe₃Pt) lay about as far below.", "r²SCAN can give a metal moments that are too large, or that the real one lacks, and can choose the wrong order."], "values": {"formation_energy_eV_per_atom": -0.173, "energy_above_hull_meV_per_atom": 73, "cohesive_energy_eV_per_atom": 4.49, "band_gap_eV": 0.0, "states_at_fermi_level_per_eV_per_atom": 0.09, "unenhanced_sommerfeld_coefficient_mJ_per_K2_per_mol_of_atoms": 0.21, "density_g_per_cm3": 11.18, "volume_Å3_per_atom": 13.44, "magnetic_order": "antiferromagnetic", "kind_of_order_is_decided_in_this_method": true, "net_moment_μB_per_formula_unit": 0.0, "formation_energy_with_spin_orbit_eV_per_atom": -0.18, "band_gap_with_spin_orbit_eV": 0.0, "states_at_fermi_level_with_spin_orbit_per_eV_per_atom": 0.1, "dimensions_of_bonding": 3, "is_polar": false, "nearest_neighbours_Å": {"Co–Zn": 2.6, "Hf–Co": 2.6}, "neighbours": {"Hf": "8 Co at 2.60 Å, 4 Zn at 2.89 Å and 2 Hf at 3.22 Å", "Co": "4 Hf at 2.60 Å, 4 Zn at 2.60 Å and 4 Co at 2.89 Å", "Zn": "8 Co at 2.60 Å and 4 Hf at 2.89 Å"}, "shortest_distances_of_other_pairs_Å": {"Zn–Zn": 3.22}, "lowest_mixture_of_other_formulas": [{"formula": "HfCoZn", "space_group": "Cmcm", "share_of_atoms": 0.536, "formation_energy_eV_per_atom": -0.308, "structure_is_from": "Alexandria"}, {"formula": "Hf6Co23", "space_group": "Fm-3m", "share_of_atoms": 0.345, "formation_energy_eV_per_atom": -0.211, "structure_is_from": "the Materials Project"}, {"formula": "Co2Zn3", "space_group": "P4_132", "share_of_atoms": 0.119, "formation_energy_eV_per_atom": -0.069, "structure_is_from": "our own calculations"}], "energy_above_that_mixture_meV_per_atom": 73}, "structure": {"cell": {"a": 4.088, "c": 3.216}, "sites": [["Hf", "1a", 0, 0, 0], ["Co", "2e", 0, 0.5, 0.5], ["Zn", "1c", 0.5, 0.5, 0]], "relaxed_in": "r²SCAN", "before_relaxation": {"source": "a calculated one from the Open Quantum Materials Database", "space_group": "P4/mmm", "cell": {"a": 4.047, "c": 3.273}, "sites": [["Hf", "1a", 0, 0, 0], ["Co", "2e", 0, 0.5, 0.5], ["Zn", "1c", 0.5, 0.5, 0]]}}, "notes_on_the_results": {"notes": ["Another structure of this formula, one from the Materials Project in space group Fm-3m, lies 43 meV per atom below the crystal. That structure has a formation energy of −0.216 eV per atom and 13.1 Å³ per atom, and is listed with 4 atoms in its primitive cell. On its own mesh of k-points, that structure's gap is zero in r²SCAN.", "Its electrons could fill whole bands, but these overlap the next by at least 1.02 eV."]}, "run_times": {"relaxation_and_ground_state": ["The learned potential PET-OMat, first guess at the structure, which DFT may not use (4 atoms): 8 s on 4 vCPUs (AMD EPYC).", "r²SCAN single point, 17 runs: from 5 s (4 atoms, 588 k-points, light settings) to 26 s (8 atoms, 288 k-points, spin-polarised, light settings) on 4 vCPUs (AMD EPYC), summing to 3.4 min.", "r²SCAN single point (8 atoms, 1,960 k-points, spin-polarised): 22 s on 16 vCPUs (AMD EPYC).", "r²SCAN relaxation, 2 runs (4 atoms, 686 k-points, 6 steps): 9 to 10 s each on 4 vCPUs (AMD EPYC).", "r²SCAN relaxation, 2 runs: 11 s (4 atoms, 3,920 k-points, 4 steps) and 13 s (8 atoms, 384 k-points, spin-polarised, 9 steps) on 16 vCPUs (AMD EPYC).", "r²SCAN single point with band energies (8 atoms, 1,960 k-points, bands at 193 k-points, spin-polarised): 19 s on 16 vCPUs (AMD EPYC).", "r²SCAN single point with density of states (8 atoms, 245 k-points, 1,960-point k-mesh for the density of states, spin-polarised): 14 s on 16 vCPUs (AMD EPYC).", "r²SCAN+SOC single point with density of states (8 atoms, 245 k-points, 1,960-point k-mesh for the density of states): 25 s on 16 vCPUs (AMD EPYC).", "Together these used 43 vCPU-minutes."]}}